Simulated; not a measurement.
{"formula": "Sn2O(C4O4)·H2O", "space_group": "C2/m", "property": "Bader charges", "method": {"name": "r²SCAN+rVV10, with Bader's analysis of the density", "program": "our DFT code", "known_error": "In our tests on over 100 crystals, our DFT code's and VASP's mean charges of an element differed by 0.01 e in the median, and by about 0.3 e at most, in perchlorates, where our DFT code's match a calculation with all the electrons."}, "notes": ["A Bader charge is not an oxidation state: in a salt it's usually smaller, and in an alloy it also counts how the atoms share the space.", "Our own script averages the atoms' charges, and gives any maximum of the density on a bond between two like atoms of a non-metal or metalloid to those atoms.", "The values leave out spin–orbit coupling.", "The remaining notes are on the crystal's structure and ground state.", "The gap in r²SCAN+rVV10 is typically 20 to 30% too narrow, by our tests."], "structure": {"cell": {"a": 12.431, "b": 7.805, "c": 8.211, "beta": 120.61}, "sites": [["Sn", "4g", 0, 0.2129, 0], ["Sn", "4i", 0.3091, 0, 0.1587], ["H", "8j", 0.1193, 0.3966, 0.46], ["C", "8j", 0.1163, 0.0936, 0.4726], ["C", "8j", 0.1834, 0.0935, 0.6798], ["O", "4i", 0.1179, 0, 0.0463], ["O", "4i", 0.3448, 0, 0.4594], ["O", "8j", 0.0755, 0.2088, 0.3491], ["O", "8j", 0.2264, 0.2039, 0.8085]], "relaxed_in": "r²SCAN+rVV10", "starting_structure": "a measured one from the Crystallography Open Database"}, "values": {"mean_charges_e": {"Sn": 1.47, "H": 0.64, "C": 0.87, "O": -1.29}, "mean_basin_volumes_Å3": {"Sn": 23.3, "H": 1.6, "C": 7.1, "O": 15.5}}, "ground_state": {"method": "r²SCAN+rVV10", "program": "our DFT code", "energy_above_hull_meV_per_atom": 324, "magnetic_order": "none"}, "run_times": {"this_property": ["Our DFT code, r²SCAN+rVV10 single point with Bader charges (28 atoms, 5×5×5 k-mesh): 19 s on 16 vCPUs (AMD EPYC)."]}}